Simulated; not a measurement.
{"formula": "AlSb", "space_group": "F-43m", "property": "relaxed structure and ground state", "method": {"name": "r²SCANh", "program": "dft", "in_general": "The crystal is relaxed with density functional theory in a plane-wave PAW code, using r²SCANh, a hybrid of r²SCAN with a tenth of exact exchange, with spin. DFT starts from a learned potential's guess (PET-MAD or PET-OMat) where that lies near the starting structure, and from the starting structure too where the guess goes far. A few collinear magnetic orders are tried wherever a moment survives, and the relaxation keeps the starting symmetry unless such an order lowers it. All this is at 0 K, for perfectly ordered crystals, without zero-point energy, spin–orbit coupling, a Hubbard U or long-range dispersion forces. Here r²SCAN relaxes each crystal first and searches its magnetic orders. r²SCANh then relaxes it again on a coarser k-mesh, and its energy is corrected to the usual mesh by the change that r²SCAN shows between the two. That leaves an error of about 2 meV per atom in an insulator, and up to 20 in a metal. Where both functionals give a crystal no moments and a gap of over 0.15 eV, and r²SCAN shows that the coarser mesh displaces its structure, that is corrected in the same way."}, "structure": {"cell": {"a": 6.165}, "sites": [["Al", "4a", 0, 0, 0], ["Sb", "4c", 0.25, 0.25, 0.25]], "relaxed_in": "r²SCANh", "starting_structure": "a measured one from the Crystallography Open Database", "before_relaxation": {"space_group": "F-43m", "cell": {"a": 6.126}, "sites": [["Al", "4a", 0, 0, 0], ["Sb", "4c", 0.25, 0.25, 0.25]]}}, "values": {"volume_Å3_per_atom": 29.29, "density_g_per_cm3": 4.22, "formation_energy_eV_per_atom": -0.307, "band_gap_eV": 1.91, "least_direct_gap_eV": 2.52, "magnetic_order": "none"}, "measured": ["Measured at an unlisted temperature: a = 6.135 Å (Wyckoff, Crystal Structures, volume 1, 1963; COD 9008832). The relaxed volume is 1.5% larger.", "The calculation began from the structure of COD 1010152 (Owen and Preston, Proceedings of the Physical Society of London, 1923, doi:10.1088/1478-7814/36/1/339)."], "notes_on_the_results": {"notes": ["Relaxed AlSb: space group F-43m, 2 atoms in the primitive cell, 29.29 Å³ per atom, 4.22 g/cm³", "Neighbours: Al has 4 Sb at 2.67 Å [tetrahedron]. Sb has 4 Al at 2.67 Å [tetrahedron].", "Formation energy: −0.307 eV per atom, from fcc Al (space group Fm-3m) and rhombohedral Sb (space group R-3m).", "Magnetism: no moments.", "r²SCAN had relaxed the crystal to 29.47 Å³ per atom.", "Band gap (r²SCANh): 1.91 eV, indirect, from Γ to a point near k = (0.89, 0, 0). The least direct gap is 2.52 eV, at Γ. On this structure r²SCAN's gap is 1.49 eV, and its least direct gap is 2.08 eV. Here k is in the reciprocal axes of the conventional cell."]}, "run_times": {"this_calculation": ["r²SCAN single point, 4 runs (2 atoms): from 1 s (9×9×9 k-mesh) to 3 s (6×6×6 k-mesh, spin-polarised) on 4 vCPUs (Intel Xeon), summing to 7 s.", "r²SCAN relaxation (2 atoms, 6×6×6 k-mesh, 4 steps): 4 s on 4 vCPUs (Intel Xeon).", "r²SCANh relaxation (2 atoms, 5×5×5 k-mesh, 4 steps): 11 s on 16 vCPUs (Intel Xeon).", "r²SCAN single point with band energies, 2 runs (2 atoms, 6×6×6 k-mesh): 1 s (bands at 19 k-points) and 2 s (bands at 46 k-points) on 4 vCPUs (Intel Xeon).", "r²SCANh single point with band energies (2 atoms, 6×6×6 k-mesh, bands at 3 k-points): 5 s on 16 vCPUs (Intel Xeon).", "Together these used 5.2 vCPU-minutes."]}}